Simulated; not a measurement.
{"material": "PdCu on Ga₂AsP(001)", "family": "metallic compounds on III–V and II–VI semiconductors", "design": {"semiconductor": "Ga2AsP", "face": "(001)", "contact": "PdCu"}, "name": "PdCu on Ga₂AsP(001)", "semiconductor": "Ga2AsP", "semiconductor_face": "(001)", "contact": "PdCu", "contact_structure": "relaxed from COD 9008813", "contact_space_group": "Pm-3m", "spin": "none, so any magnetic order is left out", "terminating_element": null, "segregated_element": null, "method": "Periodic cells of alternating semiconductor and contact, each with two interfaces and its own orientation of the contact, which takes the strain. The learned potential PET-MAD chose each cell's endings and arrangement. Our DFT code then relaxed all but the semiconductor's middle in r²SCAN (PAW, 480 eV). A barrier joins r²SCAN's Fermi level to the bulk's HSE06 band edges through the electrostatic potential in that middle, with spin–orbit coupling in the valence edge. It and the interface energy are means of the cell's two interfaces. The interface energy is against the bulk semiconductor and the strained contact, whose strain energy is the learned potential's, at the chemical potentials given, which are in the middle of any range that is left free, and against the pure element for any added atoms. That with no reservoir has each cell at the potentials that favour it least, of those that the two crystals allow with the difference between the two mixed elements held as given. A relaxation has settled once its forces are under 0.12 eV/Å and the next step promises under 0.03 eV, or once they are under 0.35 eV/Å and two steps have gained under 0.03 eV.", "check_against_measurements": {"summary": "This method failed its comparison with measurements on such contacts. Against 47 published barriers of cleanly laid contacts on III–V crystals, nearly all pure metals and two on an antimony-covered face, it was 0.30 eV off (root mean square), and 0.19 eV too low on average. The difference between two contacts on one crystal was 0.22 eV off, which is worse than the 0.17 eV of predicting none, though the difference between two semiconductors under one metal did beat that. These compounds, the ordered alloys and interface energies are unchecked. So these values are this method's, and aren't known to be a real contact's.", "properties": {}}, "notes": ["arsenic's chemical potential is against its layers as r²SCAN relaxed them, which lie much further apart than in grey arsenic", "every interface is clean and at 0 K; the search lets the outer 3 to 4 Å of each crystal mix, which for a reactive metal can take up most or all of the contact, as that may be only 11 Å thick", "the search is short and can miss the lowest arrangement, and the barriers have no image lowering or band bending", "the k-mesh is shifted to leave out the zone's centre, so states at a band's very edge aren't sampled; a negative barrier means that the Fermi level lies in the band, and its size is rough", "VASP supplied the band edges' small steps from the k-mesh to the true extrema, and the spin–orbit shift", "the two mixed elements' chemical potentials differ as the energies of formation of GaAs and GaP do, or as nearly as the contact allows", "Ga₂AsP is an ordered crystal, which stands for the alloy with equal parts"], "caution": "Some of these results are doubtful; see the notes after them.", "electron_barrier_eV": 1.07, "hole_barrier_eV": 0.73, "hse06_band_gap_eV": 1.81, "interface_energy_J_per_m2": 0.17, "interface_energy_with_no_reservoir_J_per_m2": 0.51, "values_are": "means over the cells", "cells_without_a_result": 0, "barrier_standard_error_eV": 0.07, "barrier_standard_error_is": "from the 0.14 eV by which such a contact's cells usually scatter", "chemical_potentials_against_the_elements_eV": {"Ga": -0.44, "As": -0.44, "P": -0.59, "Pd": -0.13, "Cu": -0.13}, "cells": [{"contact_face": "(100)", "contact_strains_percent": [-1.7, -1.7], "area_angstrom2": 77.2, "formula": "As26Cu36Ga50P20Pd48", "electron_barrier_eV": 1.13, "hole_barrier_eV": 0.67, "interface_energy_J_per_m2": 0.29, "depth_of_the_deepest_atom_whose_bonding_differs_from_the_bulks_angstrom": 4.3, "k_mesh": [4, 4, 1], "largest_force_eV_per_angstrom": 0.074, "relaxation_settled": true, "thickest_mixed_layer_angstrom": 5.3, "contact_atoms": 84, "contact_atoms_over_3.6_angstrom_from_the_semiconductors": 27, "structure_from_the_learned_potential": {"lattice_angstrom": [[-7.861, 3.931, 0.0], [-3.93, -7.861, 0.0], [-1.348, 4.808, 40.544]], "species": ["Pd", "Pd", "Pd", "Pd", "Pd", "Pd", "Pd", "Pd", "Pd", "Ga", "Ga", "Cu", "Cu", "Cu", "Cu", "Cu", "Cu", "Cu", "As", "Ga", "Cu", "Pd", "Cu", "Pd", "Pd", "Pd", "Ga", "Pd", "Pd", "Pd", "Ga", "Pd", "Pd", "As", "As", "As", "As", "As", "Pd", "Ga", "Ga", "Ga", "Ga", "Ga", "P", "P", "P", "P", "P", "Ga", "Ga", "Ga", "Ga", "Ga", "As", "As", "As", "As", "As", "Ga", "Ga", "Ga", "Ga", "Ga", "P", "P", "P", "P", "P", "Ga", "Ga", "Ga", "Ga", "Ga", "As", "As", "As", "As", "As", "Ga", "Ga", "Ga", "Ga", "Ga", "P", "P", "P", "P", "P", "Ga", "Ga", "Ga", "Ga", "Ga", "As", "As", "As", "As", "As", "Ga", "Ga", "Ga", "Ga", "Ga", "P", "P", "P", "P", "P", "Ga", "Ga", "Ga", "Ga", "Ga", "Pd", "As", "As", "Pd", "As", "Pd", "Ga", "Pd", "Pd", "As", "As", "Pd", "Pd", "Pd", "Pd", "Pd", "Pd", "Cu", "Ga", "Ga", "Ga", "Cu", "Cu", "Cu", "Cu", "Ga", "Cu", "Cu", "Cu", "Cu", "Pd", "Pd", "Pd", "Pd", "Pd", "Pd", "Pd", "Pd", "Pd", "Cu", "Cu", "Cu", "Cu", "Cu", "Cu", "Cu", "Cu", "Cu", "Pd", "Pd", "Pd", "Pd", "Pd", "Pd", "Pd", "Pd", "Pd", "Cu", "Cu", "Cu", "Cu", "Cu", "Cu", "Cu", "Cu", "Cu"], "cartesian_positions_angstrom": [[-2.764, -0.042, -15.972], [-10.655, -2.641, -15.897], [-9.367, -0.036, -16.012], [-6.834, -1.252, -15.851], [-3.939, -2.566, -16.102], [-5.495, -5.335, -15.909], [-8.021, 2.538, -15.781], [-5.575, 1.32, -15.604], [-8.079, -3.969, -15.62], [-5.818, -3.16, -14.744], [-2.142, -1.963, -14.396], [-3.457, -4.579, -14.432], [-4.798, -7.227, -14.333], [-4.634, -0.698, -14.325], [-7.741, 0.367, -14.126], [-8.914, -1.888, -14.134], [-10.18, -4.389, -14.09], [-3.483, 1.558, -14.058], [-7.964, -3.88, -13.028], [-5.844, 1.184, -12.988], [-4.01, -2.545, -12.883], [-5.579, -4.892, -12.981], [-9.752, -0.005, -12.703], [-6.514, -1.736, -12.803], [-8.216, 2.488, -12.665], [-11.065, -2.45, -12.455], [-1.766, 0.568, -12.058], [-4.15, -0.011, -11.671], [-9.695, -4.652, -11.408], [-7.68, 0.13, -11.264], [-3.927, -4.282, -11.146], [-6.744, -3.71, -10.788], [-2.318, -2.271, -10.695], [-4.74, -1.97, -10.293], [-7.781, 2.213, -10.038], [-4.041, 1.925, -10.032], [-3.681, -6.367, -9.894], [-7.907, -1.768, -9.761], [-1.914, 0.286, -9.495], [-5.76, -5.131, -8.942], [-5.833, 2.024, -8.325], [-2.052, -2.026, -8.237], [-9.787, -2.01, -8.263], [-6.082, -1.806, -8.173], [-9.81, -3.936, -6.934], [-1.978, -3.984, -6.955], [-5.875, -3.836, -6.979], [-5.892, 0.12, -6.919], [-1.992, -0.02, -6.996], [-7.861, -3.931, -5.61], [-7.861, 0.0, -5.61], [-3.93, -3.931, -5.61], [-3.93, 0.0, -5.61], [0.0, 0.0, -5.61], [-7.861, -1.965, -4.171], [-7.861, 1.965, -4.171], [-3.93, -1.965, -4.171], [-3.93, 1.965, -4.171], [-3.93, -5.896, -4.171], [-9.826, -1.965, -2.731], [-1.965, -1.965, -2.731], [-5.896, -1.965, -2.731], [-5.896, 1.965, -2.731], [-5.896, -5.896, -2.731], [-9.826, -3.931, -1.39], [-1.965, -3.931, -1.39], [-5.896, -3.931, -1.39], [-5.896, 0.0, -1.39], [-1.965, 0.0, -1.39], [-7.861, -3.931, -0.048], [-7.861, 0.0, -0.048], [-3.93, -3.931, -0.048], [-3.93, 0.0, -0.048], [0.0, 0.0, -0.048], [-7.861, -1.965, 1.39], [-7.861, 1.965, 1.39], [-3.93, -1.965, 1.39], [-3.93, 1.965, 1.39], [-3.93, -5.896, 1.39], [-9.826, -1.965, 2.83], [-1.965, -1.965, 2.83], [-5.896, -1.965, 2.83], [-5.896, 1.965, 2.83], [-5.896, -5.896, 2.83], [-9.826, -3.931, 4.172], [-1.965, -3.931, 4.172], [-5.896, -3.931, 4.172], [-5.896, 0.0, 4.172], [-1.965, 0.0, 4.172], [-7.861, -3.931, 5.513], [-7.861, 0.0, 5.513], [-3.93, -3.931, 5.513], [-3.93, 0.0, 5.513], [0.0, 0.0, 5.513], [-7.855, -1.972, 6.956], [-7.827, 1.964, 6.966], [-3.95, -1.958, 6.935], [-3.935, 1.974, 6.968], [-3.947, -5.907, 6.95], [-1.974, -1.951, 8.324], [-9.838, -2.019, 8.359], [-5.904, -5.846, 8.404], [-5.868, 2.001, 8.444], [-5.894, -1.961, 8.405], [-1.957, 0.022, 9.683], [-9.89, -0.024, 9.603], [-5.838, -0.01, 9.808], [-9.752, -3.918, 9.833], [-5.869, -3.89, 9.818], [0.003, 0.051, 11.06], [-7.956, 0.042, 10.907], [-3.827, -3.772, 11.165], [-3.745, -0.196, 11.27], [-7.792, -3.945, 11.273], [-5.75, -1.83, 11.721], [-8.56, 1.965, 12.305], [-3.96, -5.818, 12.66], [-3.122, -2.096, 12.897], [-8.228, -1.762, 12.607], [-1.97, 0.505, 13.074], [-7.518, -5.469, 13.188], [-4.818, 0.208, 13.51], [-9.934, -3.3, 13.742], [-7.056, 1.442, 14.192], [-5.353, -2.751, 13.943], [-2.157, -4.464, 14.064], [-5.336, -5.046, 14.768], [-7.06, -1.068, 14.702], [-8.195, 3.53, 15.301], [-3.974, -1.59, 15.546], [-5.064, 2.351, 15.224], [-2.867, 0.784, 15.45], [-9.528, 1.267, 15.647], [-8.122, -3.19, 15.597], [-10.952, -2.062, 15.733], [-6.008, -2.661, 16.701], [-3.658, -3.84, 16.798], [-8.832, -1.025, 16.636], [-7.273, 1.533, 16.764], [-4.805, 0.325, 16.946], [-7.143, -5.066, 16.916], [-10.081, -3.927, 16.937], [-4.996, -6.398, 17.112], [-2.129, -0.844, 17.151], [-6.776, -0.537, 18.192], [-8.058, -3.044, 18.288], [-4.209, -1.746, 18.42], [-9.341, 0.863, 18.266], [-10.665, -1.799, 18.363], [-5.426, 2.135, 18.54], [-2.981, 0.908, 18.707], [-5.443, -4.325, 18.604], [-7.983, 3.405, 18.59], [-7.412, 1.326, 19.992], [-9.932, -3.672, 20.014], [-8.684, -1.092, 19.91], [-5.018, 0.107, 20.118], [-7.471, -4.87, 20.119], [-6.231, -2.319, 20.037], [-2.169, -1.207, 19.975], [-4.756, -6.38, 19.991], [-3.336, -3.697, 19.889], [-5.497, 2.194, 21.595], [-8.134, -2.969, 21.675], [-6.907, -0.5, 21.733], [-2.848, 0.806, 21.506], [-5.329, -4.342, 21.442], [-4.118, -1.834, 21.515], [-8.057, 3.436, 21.508], [-10.676, -1.711, 21.477], [-9.376, 0.808, 21.57], [-7.5, 1.551, 23.163], [-10.174, -3.586, 23.147], [-8.971, -1.081, 23.266], [-4.827, 0.121, 23.029], [-7.236, -4.999, 22.938], [-6.016, -2.513, 23.097], [-2.164, -1.19, 23.08], [-4.766, -6.304, 23.02], [-3.46, -3.77, 23.172]]}, "structure_relaxed_in_r2scan": {"lattice_angstrom": [[-7.861, 3.931, 0.0], [-3.93, -7.861, 0.0], [-1.33, 4.817, 40.503]], "species": ["Pd", "Pd", "Pd", "Pd", "Pd", "Pd", "Pd", "Pd", "Pd", "Ga", "Ga", "Cu", "Cu", "Cu", "Cu", "Cu", "Cu", "Cu", "As", "Ga", "Cu", "Pd", "Cu", "Pd", "Pd", "Pd", "Ga", "Pd", "Pd", "Pd", "Ga", "Pd", "Pd", "As", "As", "As", "As", "As", "Pd", "Ga", "Ga", "Ga", "Ga", "Ga", "P", "P", "P", "P", "P", "Ga", "Ga", "Ga", "Ga", "Ga", "As", "As", "As", "As", "As", "Ga", "Ga", "Ga", "Ga", "Ga", "P", "P", "P", "P", "P", "Ga", "Ga", "Ga", "Ga", "Ga", "As", "As", "As", "As", "As", "Ga", "Ga", "Ga", "Ga", "Ga", "P", "P", "P", "P", "P", "Ga", "Ga", "Ga", "Ga", "Ga", "As", "As", "As", "As", "As", "Ga", "Ga", "Ga", "Ga", "Ga", "P", "P", "P", "P", "P", "Ga", "Ga", "Ga", "Ga", "Ga", "Pd", "As", "As", "Pd", "As", "Pd", "Ga", "Pd", "Pd", "As", "As", "Pd", "Pd", "Pd", "Pd", "Pd", "Pd", "Cu", "Ga", "Ga", "Ga", "Cu", "Cu", "Cu", "Cu", "Ga", "Cu", "Cu", "Cu", "Cu", "Pd", "Pd", "Pd", "Pd", "Pd", "Pd", "Pd", "Pd", "Pd", "Cu", "Cu", "Cu", "Cu", "Cu", "Cu", "Cu", "Cu", "Cu", "Pd", "Pd", "Pd", "Pd", "Pd", "Pd", "Pd", "Pd", "Pd", "Cu", "Cu", "Cu", "Cu", "Cu", "Cu", "Cu", "Cu", "Cu"], "cartesian_positions_angstrom": [[-2.764, -0.032, -15.933], [-10.662, -2.655, -15.909], [-9.385, -0.06, -16.013], [-6.84, -1.252, -15.846], [-3.953, -2.566, -16.054], [-5.5, -5.333, -15.894], [-8.025, 2.57, -15.782], [-5.577, 1.317, -15.599], [-8.084, -3.986, -15.628], [-5.849, -3.159, -14.731], [-2.118, -1.983, -14.416], [-3.453, -4.618, -14.444], [-4.779, -7.204, -14.312], [-4.642, -0.69, -14.326], [-7.769, 0.375, -14.144], [-8.893, -1.891, -14.156], [-10.178, -4.398, -14.103], [-3.488, 1.597, -14.065], [-7.984, -3.866, -13.022], [-5.863, 1.144, -13.021], [-4.0, -2.593, -12.943], [-5.565, -4.905, -12.98], [-9.754, -0.013, -12.724], [-6.48, -1.697, -12.752], [-8.241, 2.498, -12.681], [-11.009, -2.467, -12.448], [-1.759, 0.593, -12.03], [-4.151, -0.0, -11.682], [-9.665, -4.76, -11.425], [-7.696, 0.176, -11.245], [-3.93, -4.281, -11.139], [-6.777, -3.715, -10.768], [-2.364, -2.262, -10.731], [-4.831, -1.987, -10.377], [-7.813, 2.252, -9.968], [-4.022, 1.904, -9.968], [-3.682, -6.357, -9.873], [-7.933, -1.738, -9.745], [-1.917, 0.268, -9.475], [-5.748, -5.136, -8.932], [-5.861, 2.009, -8.305], [-1.978, -2.039, -8.234], [-9.789, -2.007, -8.244], [-6.065, -1.796, -8.203], [-9.807, -3.938, -6.926], [-1.984, -3.984, -6.942], [-5.871, -3.825, -6.982], [-5.895, 0.109, -6.901], [-1.987, -0.032, -6.981], [-7.861, -3.931, -5.61], [-7.861, 0.0, -5.61], [-3.93, -3.931, -5.61], [-3.93, 0.0, -5.61], [0.0, 0.0, -5.61], [-7.861, -1.965, -4.171], [-7.861, 1.965, -4.171], [-3.93, -1.965, -4.171], [-3.93, 1.965, -4.171], [-3.93, -5.896, -4.171], [-9.826, -1.965, -2.731], [-1.965, -1.965, -2.731], [-5.896, -1.965, -2.731], [-5.896, 1.965, -2.731], [-5.896, -5.896, -2.731], [-9.826, -3.931, -1.39], [-1.965, -3.931, -1.39], [-5.896, -3.931, -1.39], [-5.896, 0.0, -1.39], [-1.965, 0.0, -1.39], [-7.861, -3.931, -0.048], [-7.861, 0.0, -0.048], [-3.93, -3.931, -0.048], [-3.93, 0.0, -0.048], [0.0, 0.0, -0.048], [-7.861, -1.965, 1.39], [-7.861, 1.965, 1.39], [-3.93, -1.965, 1.39], [-3.93, 1.965, 1.39], [-3.93, -5.896, 1.39], [-9.826, -1.965, 2.83], [-1.965, -1.965, 2.83], [-5.896, -1.965, 2.83], [-5.896, 1.965, 2.83], [-5.896, -5.896, 2.83], [-9.826, -3.931, 4.172], [-1.965, -3.931, 4.172], [-5.896, -3.931, 4.172], [-5.896, 0.0, 4.172], [-1.965, 0.0, 4.172], [-7.861, -3.931, 5.513], [-7.861, 0.0, 5.513], [-3.93, -3.931, 5.513], [-3.93, 0.0, 5.513], [0.0, 0.0, 5.513], [-7.871, -1.971, 6.95], [-7.832, 1.96, 6.971], [-3.959, -1.959, 6.931], [-3.944, 1.969, 6.96], [-3.955, -5.909, 6.945], [-1.984, -1.952, 8.331], [-9.851, -2.029, 8.368], [-5.917, -5.862, 8.4], [-5.874, 1.974, 8.458], [-5.91, -1.967, 8.398], [-1.969, 0.018, 9.686], [-9.93, -0.025, 9.598], [-5.858, -0.042, 9.815], [-9.777, -3.936, 9.822], [-5.886, -3.904, 9.786], [-0.008, 0.051, 11.08], [-7.989, 0.041, 10.88], [-3.876, -3.79, 11.169], [-3.724, -0.198, 11.298], [-7.809, -3.967, 11.252], [-5.677, -1.815, 11.76], [-8.52, 1.943, 12.29], [-3.957, -5.832, 12.68], [-3.082, -2.115, 12.935], [-8.212, -1.8, 12.536], [-1.983, 0.5, 13.112], [-7.529, -5.486, 13.18], [-4.829, 0.213, 13.535], [-9.909, -3.291, 13.79], [-7.031, 1.468, 14.178], [-5.331, -2.749, 13.965], [-2.105, -4.474, 14.033], [-5.385, -5.043, 14.77], [-7.071, -1.085, 14.638], [-8.177, 3.554, 15.332], [-3.966, -1.581, 15.574], [-5.035, 2.35, 15.258], [-2.873, 0.785, 15.485], [-9.508, 1.265, 15.627], [-8.076, -3.189, 15.597], [-10.97, -2.018, 15.723], [-6.011, -2.608, 16.756], [-3.644, -3.804, 16.814], [-8.803, -1.019, 16.656], [-7.266, 1.548, 16.743], [-4.799, 0.298, 17.017], [-7.143, -5.042, 16.945], [-10.059, -3.883, 16.934], [-5.004, -6.396, 17.101], [-2.128, -0.865, 17.159], [-6.787, -0.503, 18.24], [-8.057, -3.029, 18.3], [-4.184, -1.757, 18.455], [-9.334, 0.871, 18.274], [-10.685, -1.781, 18.348], [-5.435, 2.149, 18.528], [-2.958, 0.917, 18.692], [-5.423, -4.329, 18.601], [-7.977, 3.412, 18.573], [-7.409, 1.364, 19.998], [-9.94, -3.665, 19.992], [-8.704, -1.091, 19.922], [-4.982, 0.13, 20.104], [-7.464, -4.885, 20.089], [-6.206, -2.324, 20.026], [-2.156, -1.181, 19.986], [-4.758, -6.384, 19.989], [-3.337, -3.7, 19.915], [-5.487, 2.211, 21.584], [-8.123, -2.981, 21.633], [-6.882, -0.488, 21.694], [-2.837, 0.818, 21.517], [-5.344, -4.345, 21.435], [-4.114, -1.809, 21.517], [-8.048, 3.458, 21.519], [-10.679, -1.731, 21.465], [-9.365, 0.823, 21.556], [-7.476, 1.552, 23.133], [-10.137, -3.59, 23.136], [-8.935, -1.089, 23.221], [-4.843, 0.149, 23.02], [-7.253, -4.989, 22.943], [-6.034, -2.495, 23.068], [-2.144, -1.194, 23.062], [-4.76, -6.283, 23.018], [-3.449, -3.775, 23.123]]}}, {"contact_face": "(100)", "contact_strains_percent": [-6.7, -6.7], "area_angstrom2": 61.8, "formula": "As18Cu32Ga37P20Pd41", "electron_barrier_eV": 0.97, "hole_barrier_eV": 0.84, "interface_energy_J_per_m2": 0.08, "rough_electron_barriers_at_the_semiconductors_upper_and_lower_faces_from_the_field_in_its_middle_eV": [0.88, 1.06], "depth_of_the_deepest_atom_whose_bonding_differs_from_the_bulks_angstrom": 4.0, "k_mesh": [4, 4, 1], "largest_force_eV_per_angstrom": 0.092, "relaxation_settled": true, "thickest_mixed_layer_angstrom": 4.3, "contact_atoms": 73, "contact_atoms_over_3.6_angstrom_from_the_semiconductors": 38, "structure_from_the_learned_potential": {"lattice_angstrom": [[7.861, 0.0, 0.0], [0.0, 7.861, 0.0], [-0.381, 1.867, 41.067]], "species": ["Pd", "Pd", "Pd", "Pd", "Pd", "Pd", "Pd", "Pd", "Cu", "Cu", "Cu", "Cu", "Cu", "Cu", "Cu", "Cu", "Pd", "Pd", "Pd", "Pd", "Pd", "Pd", "Pd", "Pd", "P", "P", "P", "P", "Ga", "Ga", "Ga", "Ga", "As", "As", "As", "As", "Ga", "Ga", "Ga", "Ga", "P", "P", "P", "P", "Ga", "Ga", "Ga", "Ga", "As", "As", "As", "As", "Ga", "Ga", "Ga", "Ga", "P", "P", "P", "P", "Ga", "Ga", "Ga", "Ga", "As", "As", "As", "As", "Ga", "Ga", "Ga", "Ga", "P", "P", "P", "P", "Ga", "Ga", "Ga", "Ga", "As", "As", "As", "As", "Ga", "Ga", "Ga", "Ga", "P", "P", "P", "P", "Pd", "Ga", "Pd", "Ga", "Ga", "Pd", "Pd", "Ga", "Pd", "Pd", "Ga", "Pd", "Cu", "Pd", "Pd", "As", "Cu", "Cu", "Cu", "Cu", "Cu", "Cu", "Cu", "As", "Pd", "Pd", "Pd", "Pd", "Pd", "Pd", "Pd", "Pd", "Cu", "Cu", "Cu", "Cu", "Cu", "Cu", "Cu", "Cu", "Pd", "Pd", "Pd", "Pd", "Pd", "Pd", "Pd", "Pd", "Cu", "Cu", "Cu", "Cu", "Cu", "Cu", "Cu", "Cu"], "cartesian_positions_angstrom": [[5.9, 5.895, -17.415], [5.899, 1.964, -17.414], [1.968, 1.964, -17.414], [1.969, 5.895, -17.414], [0.004, 7.859, -17.404], [3.934, 3.93, -17.403], [3.934, 7.86, -17.408], [0.004, 3.929, -17.407], [1.969, 3.93, -15.709], [5.899, 7.861, -15.709], [1.969, 7.861, -15.708], [5.9, 3.93, -15.709], [0.003, 5.894, -15.695], [3.934, 5.895, -15.695], [0.003, 1.963, -15.695], [3.934, 1.963, -15.695], [0.004, 3.927, -13.944], [3.934, 7.858, -13.944], [3.934, 3.927, -13.944], [0.004, 7.858, -13.943], [1.97, 5.893, -13.877], [1.97, 1.962, -13.878], [5.9, 1.962, -13.878], [5.901, 5.893, -13.877], [1.967, 3.929, -12.574], [1.968, 7.86, -12.574], [5.898, 3.929, -12.574], [5.898, 7.86, -12.574], [3.933, 3.925, -11.166], [0.003, 3.926, -11.165], [0.003, 7.857, -11.165], [3.933, 7.857, -11.165], [0.001, 5.891, -9.747], [3.931, 5.891, -9.748], [3.931, 1.961, -9.746], [0.001, 1.96, -9.746], [1.966, 5.895, -8.304], [5.896, 1.964, -8.302], [5.896, 5.895, -8.304], [1.966, 1.964, -8.302], [5.895, -0.003, -6.963], [5.895, 3.929, -6.964], [1.965, 7.858, -6.963], [1.965, 3.93, -6.964], [0.0, 0.0, -5.61], [7.861, 3.931, -5.61], [3.93, 7.862, -5.61], [3.93, 3.931, -5.61], [0.0, 1.965, -4.171], [0.0, 5.896, -4.171], [3.93, 1.965, -4.171], [3.93, 5.896, -4.171], [5.896, 1.965, -2.731], [5.896, 5.896, -2.731], [1.965, 1.965, -2.731], [1.965, 5.896, -2.731], [5.896, 0.0, -1.39], [5.896, 3.931, -1.39], [1.965, 7.862, -1.39], [1.965, 3.931, -1.39], [0.0, 0.0, -0.048], [7.861, 3.931, -0.048], [3.93, 7.862, -0.048], [3.93, 3.931, -0.048], [0.0, 1.965, 1.39], [0.0, 5.896, 1.39], [3.93, 1.965, 1.39], [3.93, 5.896, 1.39], [5.896, 1.965, 2.83], [5.896, 5.896, 2.83], [1.965, 1.965, 2.83], [1.965, 5.896, 2.83], [5.896, 0.0, 4.172], [5.896, 3.931, 4.172], [1.965, 7.862, 4.172], [1.965, 3.931, 4.172], [0.0, 0.0, 5.513], [7.861, 3.931, 5.513], [3.93, 7.862, 5.513], [3.93, 3.931, 5.513], [0.006, 1.965, 6.95], [-0.004, 5.892, 6.964], [3.878, 1.971, 6.947], [3.963, 5.891, 6.962], [5.856, 1.934, 8.313], [1.982, 5.947, 8.35], [5.912, 5.908, 8.431], [1.946, 1.999, 8.428], [5.94, 0.051, 9.778], [6.052, 3.798, 9.791], [1.859, 0.014, 9.795], [1.98, 4.013, 9.822], [5.731, 5.825, 11.11], [3.827, 7.611, 11.165], [7.79, 0.044, 11.178], [7.758, 3.112, 11.307], [3.925, 4.032, 11.278], [5.307, 1.921, 11.338], [2.232, 2.02, 11.472], [1.497, 5.816, 11.596], [3.547, 5.773, 13.022], [5.527, 7.799, 13.212], [7.356, 6.109, 13.264], [5.964, 3.956, 13.286], [7.499, 1.714, 13.315], [1.598, 7.804, 13.343], [1.14, 3.975, 13.37], [3.589, 1.803, 13.578], [3.552, 3.896, 14.902], [5.422, 5.884, 15.0], [5.552, 1.834, 15.021], [1.681, 5.885, 15.03], [1.585, 1.856, 15.058], [3.58, 7.693, 15.058], [7.471, 7.791, 15.078], [7.432, 3.746, 15.346], [1.613, 3.85, 16.735], [5.466, 3.844, 16.759], [7.478, 5.795, 16.745], [3.556, 1.881, 16.791], [1.592, 7.766, 16.803], [5.518, 7.764, 16.813], [3.556, 5.788, 16.811], [7.479, 1.843, 16.836], [7.486, 7.735, 18.523], [5.523, 5.797, 18.52], [7.48, 3.851, 18.542], [5.495, 1.874, 18.525], [3.552, 7.772, 18.516], [1.578, 5.798, 18.512], [3.538, 3.827, 18.526], [1.606, 1.878, 18.517], [5.518, 7.762, 20.231], [3.55, 5.798, 20.227], [5.514, 3.834, 20.239], [3.55, 1.867, 20.246], [1.587, 7.763, 20.229], [7.483, 5.797, 20.25], [1.584, 3.834, 20.241], [7.483, 1.863, 20.221], [7.483, 7.767, 21.947], [5.513, 5.8, 21.946], [7.481, 3.827, 21.947], [5.521, 1.866, 21.944], [3.552, 7.761, 21.946], [1.591, 5.801, 21.947], [3.55, 3.836, 21.949], [1.583, 1.865, 21.945]]}, "structure_relaxed_in_r2scan": {"lattice_angstrom": [[7.861, 0.0, 0.0], [0.0, 7.861, 0.0], [-0.379, 1.872, 41.013]], "species": ["Pd", "Pd", "Pd", "Pd", "Pd", "Pd", "Pd", "Pd", "Cu", "Cu", "Cu", "Cu", "Cu", "Cu", "Cu", "Cu", "Pd", "Pd", "Pd", "Pd", "Pd", "Pd", "Pd", "Pd", "P", "P", "P", "P", "Ga", "Ga", "Ga", "Ga", "As", "As", "As", "As", "Ga", "Ga", "Ga", "Ga", "P", "P", "P", "P", "Ga", "Ga", "Ga", "Ga", "As", "As", "As", "As", "Ga", "Ga", "Ga", "Ga", "P", "P", "P", "P", "Ga", "Ga", "Ga", "Ga", "As", "As", "As", "As", "Ga", "Ga", "Ga", "Ga", "P", "P", "P", "P", "Ga", "Ga", "Ga", "Ga", "As", "As", "As", "As", "Ga", "Ga", "Ga", "Ga", "P", "P", "P", "P", "Pd", "Ga", "Pd", "Ga", "Ga", "Pd", "Pd", "Ga", "Pd", "Pd", "Ga", "Pd", "Cu", "Pd", "Pd", "As", "Cu", "Cu", "Cu", "Cu", "Cu", "Cu", "Cu", "As", "Pd", "Pd", "Pd", "Pd", "Pd", "Pd", "Pd", "Pd", "Cu", "Cu", "Cu", "Cu", "Cu", "Cu", "Cu", "Cu", "Pd", "Pd", "Pd", "Pd", "Pd", "Pd", "Pd", "Pd", "Cu", "Cu", "Cu", "Cu", "Cu", "Cu", "Cu", "Cu"], "cartesian_positions_angstrom": [[5.895, 5.896, -17.375], [5.892, 1.965, -17.366], [1.966, 1.963, -17.372], [1.964, 5.896, -17.37], [-0.0, 7.861, -17.309], [3.931, 3.931, -17.311], [3.932, 7.862, -17.415], [-0.002, 3.929, -17.41], [1.936, 3.93, -15.688], [5.859, 7.859, -15.688], [2.003, 7.86, -15.687], [5.924, 3.934, -15.686], [0.0, 5.862, -15.66], [3.931, 5.927, -15.662], [0.001, 1.997, -15.662], [3.928, 1.934, -15.658], [0.001, 3.928, -13.908], [3.931, 7.859, -13.902], [3.93, 3.933, -13.979], [-0.0, 7.862, -13.988], [1.963, 5.896, -13.833], [1.966, 1.965, -13.83], [5.892, 1.965, -13.832], [5.898, 5.896, -13.827], [1.982, 3.931, -12.557], [1.944, 7.861, -12.559], [5.882, 3.929, -12.559], [5.921, 7.862, -12.561], [3.93, 3.931, -11.179], [0.001, 3.928, -11.192], [0.001, 7.866, -11.172], [3.93, 7.86, -11.197], [0.003, 5.892, -9.752], [3.933, 5.9, -9.753], [3.932, 1.961, -9.752], [0.0, 1.972, -9.745], [1.968, 5.896, -8.31], [5.895, 1.965, -8.306], [5.898, 5.897, -8.309], [1.968, 1.965, -8.307], [5.896, -0.001, -6.957], [5.895, 3.932, -6.958], [1.966, 7.86, -6.958], [1.966, 3.932, -6.959], [0.0, 0.0, -5.61], [7.861, 3.931, -5.61], [3.93, 7.862, -5.61], [3.93, 3.931, -5.61], [0.0, 1.965, -4.171], [0.0, 5.896, -4.171], [3.93, 1.965, -4.171], [3.93, 5.896, -4.171], [5.896, 1.965, -2.731], [5.896, 5.896, -2.731], [1.965, 1.965, -2.731], [1.965, 5.896, -2.731], [5.896, 0.0, -1.39], [5.896, 3.931, -1.39], [1.965, 7.862, -1.39], [1.965, 3.931, -1.39], [0.0, 0.0, -0.048], [7.861, 3.931, -0.048], [3.93, 7.862, -0.048], [3.93, 3.931, -0.048], [0.0, 1.965, 1.39], [0.0, 5.896, 1.39], [3.93, 1.965, 1.39], [3.93, 5.896, 1.39], [5.896, 1.965, 2.83], [5.896, 5.896, 2.83], [1.965, 1.965, 2.83], [1.965, 5.896, 2.83], [5.896, 0.0, 4.172], [5.896, 3.931, 4.172], [1.965, 7.862, 4.172], [1.965, 3.931, 4.172], [0.0, 0.0, 5.513], [7.861, 3.931, 5.513], [3.93, 7.862, 5.513], [3.93, 3.931, 5.513], [0.025, 1.961, 6.936], [-0.024, 5.896, 6.98], [3.903, 1.967, 6.94], [3.947, 5.893, 6.982], [5.883, 1.917, 8.307], [1.956, 5.953, 8.39], [5.894, 5.916, 8.474], [1.965, 1.974, 8.415], [5.922, 0.074, 9.785], [5.976, 3.762, 9.794], [1.916, 0.039, 9.842], [1.923, 3.97, 9.793], [5.731, 5.804, 11.123], [3.882, 7.611, 11.141], [7.817, -0.007, 11.168], [7.757, 3.224, 11.272], [3.845, 4.027, 11.24], [5.212, 1.957, 11.45], [2.111, 1.956, 11.648], [1.473, 5.834, 11.659], [3.539, 5.742, 13.016], [5.497, 7.782, 13.237], [7.311, 6.122, 13.305], [5.99, 3.958, 13.324], [7.504, 1.698, 13.227], [1.535, 7.726, 13.43], [1.092, 4.001, 13.424], [3.683, 1.873, 13.596], [3.56, 3.926, 14.942], [5.367, 5.88, 15.033], [5.611, 1.834, 15.043], [1.748, 5.854, 15.092], [1.577, 1.858, 15.035], [3.565, 7.705, 15.077], [7.434, 7.838, 15.099], [7.426, 3.741, 15.406], [1.62, 3.846, 16.753], [5.461, 3.848, 16.8], [7.476, 5.816, 16.706], [3.559, 1.882, 16.744], [1.585, 7.776, 16.792], [5.51, 7.769, 16.823], [3.559, 5.805, 16.878], [7.486, 1.842, 16.9], [7.488, 7.697, 18.53], [5.569, 5.81, 18.532], [7.488, 3.894, 18.542], [5.455, 1.871, 18.537], [3.543, 7.825, 18.529], [1.537, 5.802, 18.52], [3.532, 3.784, 18.534], [1.653, 1.876, 18.527], [5.518, 7.767, 20.239], [3.551, 5.804, 20.155], [5.513, 3.838, 20.228], [3.552, 1.873, 20.305], [1.584, 7.765, 20.232], [7.482, 5.802, 20.299], [1.584, 3.839, 20.238], [7.486, 1.867, 20.151], [7.482, 7.814, 21.945], [5.471, 5.797, 21.932], [7.475, 3.789, 21.943], [5.567, 1.876, 21.93], [3.549, 7.722, 21.943], [1.634, 5.804, 21.935], [3.553, 3.886, 21.942], [1.539, 1.869, 21.932]]}}, {"contact_face": "(100)", "contact_strains_percent": [4.3, 4.3], "area_angstrom2": 77.2, "formula": "As25Cu32Ga51P20Pd42", "electron_barrier_eV": 1.17, "hole_barrier_eV": 0.64, "interface_energy_J_per_m2": 0.2, "k_mesh": [4, 4, 1], "largest_force_eV_per_angstrom": 0.118, "relaxation_settled": true, "thickest_mixed_layer_angstrom": 4.3, "contact_atoms": 74, "contact_atoms_over_3.6_angstrom_from_the_semiconductors": 30, "structure_from_the_learned_potential": {"lattice_angstrom": [[-7.861, 3.931, 0.0], [-3.93, -7.861, 0.0], [2.266, -3.853, 39.276]], "species": ["Pd", "Pd", "Pd", "Pd", "Pd", "Pd", "Pd", "Pd", "Cu", "Cu", "Cu", "Cu", "Cu", "Cu", "Cu", "Cu", "Ga", "Ga", "Ga", "Pd", "Pd", "Pd", "Pd", "Pd", "Pd", "Ga", "Ga", "Pd", "Ga", "As", "Pd", "As", "As", "As", "As", "Ga", "Ga", "Ga", "Ga", "Ga", "P", "P", "P", "P", "P", "Ga", "Ga", "Ga", "Ga", "Ga", "As", "As", "As", "As", "As", "Ga", "Ga", "Ga", "Ga", "Ga", "P", "P", "P", "P", "P", "Ga", "Ga", "Ga", "Ga", "Ga", "As", "As", "As", "As", "As", "Ga", "Ga", "Ga", "Ga", "Ga", "P", "P", "P", "P", "P", "Ga", "Ga", "Ga", "Ga", "Ga", "As", "As", "As", "As", "As", "Ga", "Ga", "Ga", "Ga", "Ga", "P", "P", "P", "P", "P", "Ga", "Ga", "Ga", "Ga", "Ga", "As", "As", "Pd", "Pd", "As", "As", "Pd", "Pd", "Ga", "Pd", "Pd", "Pd", "Cu", "Pd", "Pd", "Pd", "Ga", "Ga", "As", "Ga", "Cu", "Cu", "Cu", "Cu", "Cu", "Cu", "Cu", "Ga", "Pd", "Pd", "Pd", "Pd", "Pd", "Pd", "Pd", "Pd", "Cu", "Cu", "Cu", "Cu", "Cu", "Cu", "Cu", "Cu", "Pd", "Pd", "Pd", "Pd", "Pd", "Pd", "Pd", "Pd", "Cu", "Cu", "Cu", "Cu", "Cu", "Cu", "Cu", "Cu"], "cartesian_positions_angstrom": [[-6.767, -1.098, -15.448], [-5.597, -3.605, -15.488], [-4.974, -6.564, -15.449], [-9.06, -4.83, -15.481], [-2.696, -2.761, -15.437], [-3.842, 0.463, -15.429], [-7.872, 2.29, -15.411], [-9.624, -1.802, -15.396], [-6.059, 0.911, -14.161], [-3.835, -4.736, -14.123], [-4.514, -1.607, -14.101], [-7.756, -3.078, -14.152], [-8.515, 0.207, -14.067], [-1.98, -0.64, -14.019], [-6.796, -5.483, -14.013], [-10.92, -3.536, -14.005], [-9.157, -5.065, -12.995], [-9.82, -1.482, -12.832], [-6.487, -1.119, -12.752], [-5.608, -3.523, -12.626], [-2.688, -2.896, -12.594], [-7.784, 2.262, -12.547], [-4.112, 0.429, -12.422], [-4.831, -6.45, -12.292], [-8.291, -3.09, -11.621], [-1.997, -0.688, -11.53], [-6.951, -5.233, -11.451], [-8.23, -0.187, -11.282], [-10.693, -3.773, -11.131], [-4.108, -3.518, -10.745], [-3.864, -1.287, -9.936], [-7.813, 1.866, -9.908], [-3.972, -5.83, -9.772], [-3.964, 1.213, -9.677], [-7.819, -1.877, -9.604], [-2.022, -1.898, -8.42], [-5.905, 1.909, -8.329], [-5.698, -1.937, -8.351], [-5.941, -5.975, -8.261], [-9.814, -1.912, -8.233], [-9.831, -3.952, -6.994], [-1.991, -3.852, -6.978], [-5.898, -3.937, -7.007], [-5.902, -0.018, -6.922], [-1.935, -0.036, -6.918], [-7.861, -3.931, -5.61], [-7.861, 0.0, -5.61], [-3.93, -3.931, -5.61], [-3.93, 0.0, -5.61], [0.0, 0.0, -5.61], [-7.861, -1.965, -4.171], [-7.861, 1.965, -4.171], [-3.93, -1.965, -4.171], [-3.93, 1.965, -4.171], [-3.93, -5.896, -4.171], [-9.826, -1.965, -2.731], [-1.965, -1.965, -2.731], [-5.896, -1.965, -2.731], [-5.896, 1.965, -2.731], [-5.896, -5.896, -2.731], [-9.826, -3.931, -1.39], [-1.965, -3.931, -1.39], [-5.896, -3.931, -1.39], [-5.896, 0.0, -1.39], [-1.965, 0.0, -1.39], [-7.861, -3.931, -0.048], [-7.861, 0.0, -0.048], [-3.93, -3.931, -0.048], [-3.93, 0.0, -0.048], [0.0, 0.0, -0.048], [-7.861, -1.965, 1.39], [-7.861, 1.965, 1.39], [-3.93, -1.965, 1.39], [-3.93, 1.965, 1.39], [-3.93, -5.896, 1.39], [-9.826, -1.965, 2.83], [-1.965, -1.965, 2.83], [-5.896, -1.965, 2.83], [-5.896, 1.965, 2.83], [-5.896, -5.896, 2.83], [-9.826, -3.931, 4.172], [-1.965, -3.931, 4.172], [-5.896, -3.931, 4.172], [-5.896, 0.0, 4.172], [-1.965, 0.0, 4.172], [-7.861, -3.931, 5.513], [-7.861, 0.0, 5.513], [-3.93, -3.931, 5.513], [-3.93, 0.0, 5.513], [0.0, 0.0, 5.513], [-7.872, -1.966, 6.956], [-7.857, 1.959, 6.953], [-3.947, -1.963, 6.962], [-3.936, 1.963, 6.952], [-3.897, -5.893, 6.938], [-5.862, -5.862, 8.336], [-1.968, -1.968, 8.38], [-5.922, -1.906, 8.399], [-5.901, 1.925, 8.405], [-9.821, -2.004, 8.419], [-1.966, 0.048, 9.662], [-5.904, -3.889, 9.691], [-9.805, -0.027, 9.744], [-9.886, -3.993, 9.767], [-5.932, 0.005, 9.83], [-7.882, -4.2, 10.98], [-3.943, -3.804, 11.049], [-3.886, 0.206, 11.084], [-7.971, 3.701, 11.122], [-7.923, 0.155, 11.234], [-3.753, -5.97, 12.376], [-3.179, -1.824, 12.403], [-7.701, -5.862, 12.74], [-8.52, 2.039, 12.837], [-6.097, 1.495, 13.13], [-7.509, -2.989, 13.155], [-5.463, -4.32, 13.185], [-7.51, -0.569, 13.636], [-9.925, -1.289, 13.927], [-4.667, -0.394, 14.036], [-5.132, -7.084, 14.145], [-3.331, -3.01, 14.604], [-5.899, -2.382, 15.103], [-8.564, -2.828, 15.365], [-7.404, -5.701, 15.452], [-6.558, 1.62, 15.442], [-10.962, -3.705, 15.555], [-4.965, -4.843, 15.542], [-2.802, -0.436, 15.594], [-8.893, 0.657, 15.547], [-10.456, -1.357, 16.553], [-7.232, -0.788, 16.577], [-4.802, 0.262, 16.786], [-5.344, -6.824, 16.899], [-6.659, -3.72, 17.01], [-8.473, 2.606, 16.982], [-9.186, -4.681, 17.046], [-3.708, -2.818, 17.084], [-9.321, 0.418, 18.115], [-2.824, -0.776, 18.201], [-8.493, -2.429, 18.191], [-4.596, -4.814, 18.234], [-11.093, -3.426, 18.227], [-5.602, -1.728, 18.257], [-6.619, 1.323, 18.238], [-7.332, -5.856, 18.293], [-10.303, -1.428, 19.703], [-7.497, -0.608, 19.719], [-8.507, 2.528, 19.601], [-9.23, -4.654, 19.62], [-6.538, -3.719, 19.64], [-3.661, -2.852, 19.684], [-4.751, 0.313, 19.684], [-5.408, -6.877, 19.672], [-8.383, -2.65, 21.034], [-5.58, -1.703, 21.062], [-6.633, 1.443, 21.04], [-7.344, -5.729, 21.044], [-4.575, -4.851, 21.04], [-9.41, 0.553, 21.039], [-2.81, -0.806, 21.006], [-11.154, -3.536, 21.028], [-10.22, -1.49, 22.421], [-7.547, -0.611, 22.421], [-8.532, 2.541, 22.432], [-9.26, -4.663, 22.423], [-6.393, -3.703, 22.449], [-3.731, -2.867, 22.435], [-4.709, 0.389, 22.407], [-5.495, -6.876, 22.416]]}, "structure_relaxed_in_r2scan": {"lattice_angstrom": [[-7.861, 3.931, 0.0], [-3.93, -7.861, 0.0], [2.262, -3.895, 39.226]], "species": ["Pd", "Pd", "Pd", "Pd", "Pd", "Pd", "Pd", "Pd", "Cu", "Cu", "Cu", "Cu", "Cu", "Cu", "Cu", "Cu", "Ga", "Ga", "Ga", "Pd", "Pd", "Pd", "Pd", "Pd", "Pd", "Ga", "Ga", "Pd", "Ga", "As", "Pd", "As", "As", "As", "As", "Ga", "Ga", "Ga", "Ga", "Ga", "P", "P", "P", "P", "P", "Ga", "Ga", "Ga", "Ga", "Ga", "As", "As", "As", "As", "As", "Ga", "Ga", "Ga", "Ga", "Ga", "P", "P", "P", "P", "P", "Ga", "Ga", "Ga", "Ga", "Ga", "As", "As", "As", "As", "As", "Ga", "Ga", "Ga", "Ga", "Ga", "P", "P", "P", "P", "P", "Ga", "Ga", "Ga", "Ga", "Ga", "As", "As", "As", "As", "As", "Ga", "Ga", "Ga", "Ga", "Ga", "P", "P", "P", "P", "P", "Ga", "Ga", "Ga", "Ga", "Ga", "As", "As", "Pd", "Pd", "As", "As", "Pd", "Pd", "Ga", "Pd", "Pd", "Pd", "Cu", "Pd", "Pd", "Pd", "Ga", "Ga", "As", "Ga", "Cu", "Cu", "Cu", "Cu", "Cu", "Cu", "Cu", "Ga", "Pd", "Pd", "Pd", "Pd", "Pd", "Pd", "Pd", "Pd", "Cu", "Cu", "Cu", "Cu", "Cu", "Cu", "Cu", "Cu", "Pd", "Pd", "Pd", "Pd", "Pd", "Pd", "Pd", "Pd", "Cu", "Cu", "Cu", "Cu", "Cu", "Cu", "Cu", "Cu"], "cartesian_positions_angstrom": [[-6.784, -1.052, -15.434], [-5.618, -3.57, -15.462], [-4.997, -6.548, -15.419], [-9.077, -4.796, -15.464], [-2.698, -2.741, -15.411], [-3.846, 0.487, -15.414], [-7.895, 2.308, -15.386], [-9.651, -1.764, -15.393], [-6.083, 0.948, -14.151], [-3.848, -4.699, -14.125], [-4.532, -1.598, -14.105], [-7.763, -3.038, -14.16], [-8.529, 0.258, -14.024], [-2.001, -0.64, -14.003], [-6.827, -5.424, -14.022], [-10.932, -3.517, -14.003], [-9.176, -5.04, -12.985], [-9.84, -1.45, -12.853], [-6.496, -1.095, -12.761], [-5.617, -3.506, -12.605], [-2.732, -2.867, -12.553], [-7.774, 2.3, -12.491], [-4.11, 0.428, -12.494], [-4.943, -6.441, -12.402], [-8.314, -3.036, -11.654], [-2.02, -0.688, -11.535], [-7.01, -5.202, -11.45], [-8.261, -0.195, -11.275], [-10.74, -3.606, -11.269], [-4.12, -3.573, -10.689], [-3.872, -1.308, -9.956], [-7.846, 1.868, -9.904], [-3.962, -5.808, -9.69], [-3.944, 1.237, -9.658], [-7.825, -1.893, -9.596], [-2.028, -1.912, -8.407], [-5.906, 1.92, -8.353], [-5.705, -1.932, -8.341], [-5.955, -5.968, -8.232], [-9.806, -1.919, -8.197], [-9.829, -3.965, -6.984], [-1.982, -3.853, -6.958], [-5.893, -3.926, -6.995], [-5.906, -0.003, -6.929], [-1.934, -0.042, -6.908], [-7.861, -3.931, -5.61], [-7.861, 0.0, -5.61], [-3.93, -3.931, -5.61], [-3.93, 0.0, -5.61], [0.0, 0.0, -5.61], [-7.861, -1.965, -4.171], [-7.861, 1.965, -4.171], [-3.93, -1.965, -4.171], [-3.93, 1.965, -4.171], [-3.93, -5.896, -4.171], [-9.826, -1.965, -2.731], [-1.965, -1.965, -2.731], [-5.896, -1.965, -2.731], [-5.896, 1.965, -2.731], [-5.896, -5.896, -2.731], [-9.826, -3.931, -1.39], [-1.965, -3.931, -1.39], [-5.896, -3.931, -1.39], [-5.896, 0.0, -1.39], [-1.965, 0.0, -1.39], [-7.861, -3.931, -0.048], [-7.861, 0.0, -0.048], [-3.93, -3.931, -0.048], [-3.93, 0.0, -0.048], [0.0, 0.0, -0.048], [-7.861, -1.965, 1.39], [-7.861, 1.965, 1.39], [-3.93, -1.965, 1.39], [-3.93, 1.965, 1.39], [-3.93, -5.896, 1.39], [-9.826, -1.965, 2.83], [-1.965, -1.965, 2.83], [-5.896, -1.965, 2.83], [-5.896, 1.965, 2.83], [-5.896, -5.896, 2.83], [-9.826, -3.931, 4.172], [-1.965, -3.931, 4.172], [-5.896, -3.931, 4.172], [-5.896, 0.0, 4.172], [-1.965, 0.0, 4.172], [-7.861, -3.931, 5.513], [-7.861, 0.0, 5.513], [-3.93, -3.931, 5.513], [-3.93, 0.0, 5.513], [0.0, 0.0, 5.513], [-7.873, -1.964, 6.955], [-7.851, 1.962, 6.942], [-3.934, -1.959, 6.958], [-3.934, 1.967, 6.95], [-3.894, -5.89, 6.933], [-5.856, -5.861, 8.338], [-1.955, -1.956, 8.391], [-5.91, -1.915, 8.386], [-5.901, 1.927, 8.395], [-9.822, -1.98, 8.426], [-1.945, 0.056, 9.678], [-5.888, -3.892, 9.684], [-9.792, 0.001, 9.765], [-9.88, -3.981, 9.736], [-5.924, -0.002, 9.804], [-7.877, -4.184, 10.944], [-3.938, -3.791, 11.061], [-3.893, 0.258, 11.06], [-7.934, 3.694, 11.132], [-7.888, 0.145, 11.239], [-3.733, -5.969, 12.368], [-3.178, -1.783, 12.38], [-7.754, -5.811, 12.74], [-8.564, 2.03, 12.86], [-6.16, 1.549, 13.117], [-7.503, -2.973, 13.121], [-5.481, -4.332, 13.151], [-7.502, -0.58, 13.644], [-9.93, -1.342, 13.945], [-4.658, -0.38, 13.991], [-5.165, -7.095, 14.099], [-3.319, -3.025, 14.555], [-5.879, -2.356, 15.151], [-8.532, -2.847, 15.342], [-7.455, -5.714, 15.432], [-6.588, 1.636, 15.438], [-10.984, -3.692, 15.543], [-4.984, -4.843, 15.519], [-2.811, -0.455, 15.596], [-8.903, 0.631, 15.526], [-10.44, -1.388, 16.542], [-7.267, -0.785, 16.604], [-4.856, 0.245, 16.736], [-5.378, -6.824, 16.849], [-6.693, -3.758, 17.004], [-8.499, 2.603, 16.947], [-9.206, -4.673, 17.017], [-3.756, -2.848, 17.032], [-9.367, 0.431, 18.099], [-2.857, -0.8, 18.174], [-8.496, -2.447, 18.183], [-4.614, -4.831, 18.205], [-11.131, -3.442, 18.214], [-5.62, -1.761, 18.231], [-6.638, 1.322, 18.227], [-7.388, -5.894, 18.274], [-10.319, -1.456, 19.673], [-7.521, -0.616, 19.683], [-8.53, 2.521, 19.586], [-9.271, -4.655, 19.596], [-6.551, -3.757, 19.601], [-3.676, -2.854, 19.66], [-4.768, 0.274, 19.667], [-5.448, -6.876, 19.651], [-8.382, -2.678, 21.014], [-5.62, -1.729, 21.033], [-6.639, 1.427, 21.014], [-7.398, -5.726, 21.034], [-4.588, -4.849, 21.005], [-9.43, 0.533, 21.001], [-2.828, -0.812, 20.978], [-11.178, -3.545, 21.002], [-10.234, -1.521, 22.392], [-7.568, -0.624, 22.378], [-8.551, 2.526, 22.395], [-9.316, -4.672, 22.412], [-6.404, -3.722, 22.43], [-3.738, -2.861, 22.399], [-4.727, 0.361, 22.383], [-5.523, -6.878, 22.379]]}}, {"contact_face": "(110)", "contact_strains_percent": [-1.1, -6.7], "area_angstrom2": 46.3, "formula": "As15Cu24Ga33P15Pd30", "electron_barrier_eV": 1.02, "hole_barrier_eV": 0.79, "interface_energy_J_per_m2": 0.13, "rough_electron_barriers_at_the_semiconductors_upper_and_lower_faces_from_the_field_in_its_middle_eV": [1.12, 0.92], "k_mesh": [6, 4, 1], "largest_force_eV_per_angstrom": 0.076, "relaxation_settled": true, "thickest_mixed_layer_angstrom": 2.7, "contact_atoms": 54, "contact_atoms_over_3.6_angstrom_from_the_semiconductors": 25, "structure_from_the_learned_potential": {"lattice_angstrom": [[3.93, 3.931, 0.0], [-7.861, 3.931, 0.0], [-3.633, -0.44, 43.891]], "species": ["Cu", "Cu", "Pd", "Cu", "Pd", "Pd", "Cu", "Pd", "Cu", "Pd", "Pd", "Ga", "Cu", "Ga", "Cu", "Pd", "Pd", "Ga", "Pd", "Pd", "P", "P", "P", "Ga", "Ga", "Ga", "As", "As", "As", "Ga", "Ga", "Ga", "P", "P", "P", "Ga", "Ga", "Ga", "As", "As", "As", "Ga", "Ga", "Ga", "P", "P", "P", "Ga", "Ga", "Ga", "As", "As", "As", "Ga", "Ga", "Ga", "P", "P", "P", "Ga", "Ga", "Ga", "As", "As", "As", "Ga", "Ga", "Ga", "P", "P", "P", "Ga", "Ga", "Ga", "Pd", "As", "As", "As", "Pd", "Pd", "Pd", "Ga", "Cu", "Ga", "Ga", "Cu", "Cu", "Cu", "Pd", "Pd", "Cu", "Pd", "Pd", "Pd", "Pd", "Pd", "Pd", "Cu", "Cu", "Cu", "Cu", "Pd", "Pd", "Pd", "Pd", "Cu", "Cu", "Cu", "Cu", "Pd", "Pd", "Pd", "Pd", "Cu", "Cu", "Cu", "Cu"], "cartesian_positions_angstrom": [[-1.094, 3.536, -18.502], [-3.145, 1.498, -18.523], [-3.602, 3.978, -18.368], [-4.17, 6.428, -17.983], [-1.683, 6.009, -18.237], [1.3, 3.094, -17.677], [-6.047, 4.57, -17.931], [-0.665, 1.05, -17.765], [-3.326, 7.48, -15.923], [-2.301, 2.628, -16.315], [-0.398, 4.703, -16.147], [-2.95, 5.07, -16.153], [-4.806, 3.389, -16.074], [0.158, 2.26, -15.688], [2.17, 4.133, -15.336], [-4.999, 5.501, -14.376], [-1.871, 6.017, -14.034], [-3.246, 2.333, -14.07], [0.272, 0.864, -13.696], [0.182, 3.853, -13.532], [2.385, 3.449, -13.061], [-2.13, 4.038, -12.737], [-5.665, 3.925, -12.647], [-7.744, 3.901, -11.254], [-0.22, 3.867, -11.143], [-3.872, 3.986, -11.127], [-0.003, 5.875, -9.775], [-0.023, 1.911, -9.764], [-3.904, 5.939, -9.72], [1.953, 1.981, -8.317], [-1.978, 1.936, -8.305], [-1.94, 5.909, -8.284], [-5.889, 3.947, -6.963], [1.958, 3.922, -6.954], [-1.966, 3.92, -6.973], [-3.93, 3.931, -5.61], [0.0, 0.0, -5.61], [0.0, 3.931, -5.61], [-3.93, 5.896, -4.171], [0.0, 1.965, -4.171], [0.0, 5.896, -4.171], [-5.896, 5.896, -2.731], [-1.965, 1.965, -2.731], [-1.965, 5.896, -2.731], [-5.896, 3.931, -1.39], [1.965, 3.931, -1.39], [-1.965, 3.931, -1.39], [-3.93, 3.931, -0.048], [0.0, 0.0, -0.048], [0.0, 3.931, -0.048], [-3.93, 5.896, 1.39], [0.0, 1.965, 1.39], [0.0, 5.896, 1.39], [-5.896, 5.896, 2.83], [-1.965, 1.965, 2.83], [-1.965, 5.896, 2.83], [-5.896, 3.931, 4.172], [1.965, 3.931, 4.172], [-1.965, 3.931, 4.172], [-3.93, 3.931, 5.513], [0.0, 0.0, 5.513], [0.0, 3.931, 5.513], [-3.926, 5.895, 6.956], [-0.015, 1.974, 6.953], [0.002, 5.888, 6.951], [-1.952, 5.893, 8.391], [-1.975, 1.956, 8.404], [1.953, 1.982, 8.373], [-2.009, 3.928, 9.751], [-5.906, 3.949, 9.707], [2.022, 3.924, 9.78], [-0.011, 3.836, 11.014], [-3.988, 4.074, 11.101], [-3.835, 7.728, 11.175], [1.941, 4.846, 12.811], [-0.258, 5.906, 12.309], [0.231, 1.947, 12.55], [-3.908, 5.861, 12.862], [-1.767, 5.64, 14.155], [1.825, 2.466, 14.344], [-3.134, 3.194, 14.214], [-0.759, 3.115, 15.041], [-0.241, 0.569, 14.793], [1.193, 4.878, 15.179], [-5.525, 4.045, 14.727], [0.582, 1.68, 16.915], [-2.398, 4.567, 16.464], [2.522, 3.626, 16.94], [-2.901, 7.048, 16.653], [-1.908, 2.183, 17.195], [-4.346, 2.604, 16.515], [0.025, 4.141, 17.258], [-4.818, 5.13, 16.768], [-3.5, 3.756, 18.773], [1.384, 2.803, 19.21], [-1.554, 5.726, 18.75], [-0.588, 0.855, 19.207], [0.869, 5.277, 19.506], [-5.993, 4.257, 18.916], [-1.089, 3.32, 19.514], [-3.999, 6.256, 18.949], [-5.072, 5.321, 21.124], [-0.194, 4.387, 21.7], [-3.113, 7.306, 21.165], [-2.157, 2.41, 21.67], [-4.579, 2.844, 20.942], [0.323, 1.921, 21.454], [-2.592, 4.835, 20.949], [2.271, 3.862, 21.447], [1.132, 3.06, 23.722], [-1.78, 5.969, 23.232], [-0.816, 1.063, 23.665], [-3.74, 3.991, 23.166], [-6.197, 4.538, 23.353], [-1.347, 3.532, 23.932], [-4.283, 6.446, 23.342], [0.658, 5.539, 23.958]]}, "structure_relaxed_in_r2scan": {"lattice_angstrom": [[3.93, 3.931, 0.0], [-7.861, 3.931, 0.0], [-3.545, -0.523, 43.907]], "species": ["Cu", "Cu", "Pd", "Cu", "Pd", "Pd", "Cu", "Pd", "Cu", "Pd", "Pd", "Ga", "Cu", "Ga", "Cu", "Pd", "Pd", "Ga", "Pd", "Pd", "P", "P", "P", "Ga", "Ga", "Ga", "As", "As", "As", "Ga", "Ga", "Ga", "P", "P", "P", "Ga", "Ga", "Ga", "As", "As", "As", "Ga", "Ga", "Ga", "P", "P", "P", "Ga", "Ga", "Ga", "As", "As", "As", "Ga", "Ga", "Ga", "P", "P", "P", "Ga", "Ga", "Ga", "As", "As", "As", "Ga", "Ga", "Ga", "P", "P", "P", "Ga", "Ga", "Ga", "Pd", "As", "As", "As", "Pd", "Pd", "Pd", "Ga", "Cu", "Ga", "Ga", "Cu", "Cu", "Cu", "Pd", "Pd", "Cu", "Pd", "Pd", "Pd", "Pd", "Pd", "Pd", "Cu", "Cu", "Cu", "Cu", "Pd", "Pd", "Pd", "Pd", "Cu", "Cu", "Cu", "Cu", "Pd", "Pd", "Pd", "Pd", "Cu", "Cu", "Cu", "Cu"], "cartesian_positions_angstrom": [[-1.108, 3.547, -18.473], [-3.171, 1.485, -18.506], [-3.617, 3.981, -18.409], [-4.193, 6.416, -18.026], [-1.703, 6.022, -18.262], [1.287, 3.082, -17.669], [-6.042, 4.57, -17.96], [-0.668, 1.044, -17.809], [-3.343, 7.467, -15.992], [-2.336, 2.624, -16.342], [-0.4, 4.697, -16.121], [-2.932, 5.068, -16.201], [-4.814, 3.411, -16.083], [0.083, 2.24, -15.706], [2.186, 4.143, -15.33], [-4.88, 5.431, -14.197], [-1.886, 6.065, -14.024], [-3.273, 2.333, -14.092], [0.363, 0.788, -13.745], [0.202, 3.842, -13.506], [2.424, 3.454, -13.068], [-2.148, 4.031, -12.773], [-5.654, 3.898, -12.52], [-7.768, 3.904, -11.255], [-0.227, 3.887, -11.143], [-3.813, 3.986, -11.089], [0.004, 5.878, -9.748], [-0.034, 1.92, -9.761], [-3.9, 5.949, -9.711], [1.954, 1.979, -8.318], [-1.974, 1.936, -8.285], [-1.944, 5.917, -8.273], [-5.888, 3.952, -6.952], [1.959, 3.919, -6.944], [-1.966, 3.925, -6.962], [-3.93, 3.931, -5.61], [0.0, 0.0, -5.61], [0.0, 3.931, -5.61], [-3.93, 5.896, -4.171], [0.0, 1.965, -4.171], [0.0, 5.896, -4.171], [-5.896, 5.896, -2.731], [-1.965, 1.965, -2.731], [-1.965, 5.896, -2.731], [-5.896, 3.931, -1.39], [1.965, 3.931, -1.39], [-1.965, 3.931, -1.39], [-3.93, 3.931, -0.048], [0.0, 0.0, -0.048], [0.0, 3.931, -0.048], [-3.93, 5.896, 1.39], [0.0, 1.965, 1.39], [0.0, 5.896, 1.39], [-5.896, 5.896, 2.83], [-1.965, 1.965, 2.83], [-1.965, 5.896, 2.83], [-5.896, 3.931, 4.172], [1.965, 3.931, 4.172], [-1.965, 3.931, 4.172], [-3.93, 3.931, 5.513], [0.0, 0.0, 5.513], [0.0, 3.931, 5.513], [-3.93, 5.896, 6.945], [-0.021, 1.975, 6.943], [0.005, 5.891, 6.944], [-1.954, 5.903, 8.379], [-1.976, 1.962, 8.407], [1.947, 1.989, 8.363], [-2.004, 3.944, 9.728], [-5.916, 3.961, 9.685], [2.014, 3.92, 9.751], [-0.013, 3.896, 11.014], [-3.989, 4.095, 11.066], [-3.848, 7.766, 11.172], [1.929, 4.819, 12.836], [-0.238, 5.964, 12.315], [0.163, 1.999, 12.546], [-3.914, 5.884, 12.818], [-1.773, 5.622, 14.158], [1.801, 2.442, 14.339], [-3.131, 3.194, 14.273], [-0.75, 3.083, 15.055], [-0.224, 0.506, 14.813], [1.225, 4.861, 15.204], [-5.515, 4.037, 14.719], [0.567, 1.673, 16.946], [-2.416, 4.576, 16.493], [2.531, 3.643, 16.986], [-2.895, 7.058, 16.647], [-1.914, 2.197, 17.203], [-4.35, 2.609, 16.532], [0.019, 4.142, 17.228], [-4.835, 5.142, 16.765], [-3.527, 3.778, 18.797], [1.375, 2.809, 19.202], [-1.568, 5.742, 18.755], [-0.608, 0.875, 19.239], [0.842, 5.282, 19.489], [-6.02, 4.263, 18.919], [-1.093, 3.342, 19.508], [-4.007, 6.284, 18.944], [-5.058, 5.304, 21.096], [-0.184, 4.376, 21.708], [-3.109, 7.299, 21.167], [-2.14, 2.39, 21.647], [-4.58, 2.828, 20.972], [0.348, 1.92, 21.466], [-2.578, 4.831, 20.982], [2.273, 3.834, 21.453], [1.154, 3.039, 23.745], [-1.77, 5.955, 23.281], [-0.781, 1.024, 23.659], [-3.726, 3.97, 23.191], [-6.171, 4.526, 23.339], [-1.328, 3.49, 23.913], [-4.272, 6.414, 23.326], [0.697, 5.517, 23.941]]}}], "notes_on_the_results": {"notes": ["in all of its cells the two crystals have mixed, so the interface isn't abrupt: the barrier there is that of the mixed layer found, and not of the contact's own crystal and face, and the interface energy includes the heat of that reaction, as far as this thin cell and short search let it go", "the search could add or remove atoms at the chemical potentials given, as if from a reservoir, and the interface energy includes what that gained; had the two crystals been their only source, with pure elements left over or the alloy's proportions shifted, the same cells would give 0.51 J/m², or less if those elements reacted in turn", "along (001) this ordered alloy is a stack of pure planes, and the search tried only three of each face's four endings, so which parent compound's layer meets the contact, and a surplus of up to a plane, may come from that limit or from only a slight preference"]}, "run_times": ["structure search with the learned potential PET-MAD, 6 runs (117 to 230 atoms): 396 to 896 s each on 16 vCPUs (AMD EPYC, Intel Xeon).", "r²SCAN relaxation in our DFT code, 4 runs (117 to 180 atoms): 292 to 520 s each on 16 vCPUs (AMD EPYC, Intel Xeon).", "r²SCAN single point in our DFT code (180 atoms): 1,294 s on 60 vCPUs (Intel Xeon).", "r²SCAN single point in our DFT code, 2 runs (117 to 148 atoms): 394 to 456 s each on 16 vCPUs (AMD EPYC).", "r²SCAN single point in our DFT code (170 atoms): 346 s on 60 vCPUs (Intel Xeon)."]}